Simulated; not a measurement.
{"formula": "MgSb2F12", "space_group": "C2", "property": "piezoelectric response", "method": {"name": "r²SCAN+rVV10, from the Berry phases and stresses of strained cells, the Born charges and the vibrations at Γ, at 0 K, with the response to a field in r²SCAN", "program": "dft", "known_error": "In our tests of r²SCAN on three crystals like wurtzite, d₃₃ was 2 to 20% from the measured one, and a soft crystal's coefficients, or those whose electrons' and atoms' parts largely cancel, can be much further off."}, "notes": ["The coefficients are the independent ones of one domain, in Voigt's notation, with x along a and y in the plane of a and b. e is for a held strain, and d for a free crystal. Both change sign in the inverted crystal.", "The values leave out spin–orbit coupling.", "The remaining notes are on the crystal's structure and ground state.", "The gap of a halide in r²SCAN+rVV10 is typically 25 to 35% too narrow, by our tests."], "caution": "Some of these results are doubtful; see the notes after them.", "values": {"largest_longitudinal_e_C_per_m2": 0.06, "largest_longitudinal_d_pC_per_N": 1.4, "largest_shear_d_pC_per_N": 4.2, "size_of_hydrostatic_d_pC_per_N": 0.1, "largest_longitudinal_g_mV_m_per_N": 34.7, "largest_thickness_coupling_k2_percent": 0.1, "largest_shear_thickness_coupling_k2_percent": 0.5, "largest_clamped_film_e31f_C_per_m2": 0.1, "largest_harvesting_figure_GPa": 0.26, "e_C_per_m2": {"e14": 0.03, "e16": 0.05, "e21": 0.06, "e22": -0.06, "e23": 0.01, "e25": -0.05, "e34": -0.01, "e36": 0.01}, "d_pC_per_N": {"d14": 3.6, "d16": 2.7, "d21": 1.3, "d22": -1.4, "d23": 0.1, "d25": -3.2, "d34": -0.9, "d36": 0.5}, "elastic_constants_GPa": {"C11": 60.1, "C12": 12.9, "C13": 13.4, "C22": 59.8, "C23": 11.3, "C33": 56.2, "C44": 11.0, "C55": 18.4, "C66": 23.1, "C15": 2.4, "C25": -2.7, "C35": 0.9, "C46": -3.0}}, "structure": {"cell": {"a": 4.894, "b": 8.456, "c": 9.285, "beta": 100.61}, "sites": [["Mg", "2a", 0, 0, 0], ["Sb", "4c", 0.0932, 0.6668, 0.2653], ["F", "4c", 0.0931, 0.8254, 0.8723], ["F", "4c", 0.1255, 0.5188, 0.872], ["F", "4c", 0.1487, 0.1558, 0.8724], ["F", "4c", 0.1986, 0.6712, 0.6326], ["F", "4c", 0.202, 0.3289, 0.6339], ["F", "4c", 0.2149, 0.0009, 0.6329]], "relaxed_in": "r²SCAN+rVV10", "starting_structure": "a guess, made by putting other elements into another crystal's structure, and relaxing or resizing it with learned potentials"}, "ground_state": {"method": "r²SCAN+rVV10", "program": "dft", "energy_above_hull_meV_per_atom": 9, "magnetic_order": "none"}, "notes_on_the_results": {"notes": ["The longitudinal e is largest in size along b, at −0.06 C/m². Of that, +0.02 comes from the electrons with the atoms held, and −0.08 from the atoms' shifts, to which the vibration at 368 cm⁻¹ (48% F and 47% Mg, by kinetic energy) gives −0.09.", "A plate's most nearly longitudinal thickness vibration has a coupling k² of up to 0.1%, with the plate's normal along b. Along it, the static permittivity with the cell held is 4.4, and the stiffness against stretching is 60 GPa. A shear thickness vibration's k² is up to 0.5%, with the normal along (x, y, z) = (0.90, 0.00, 0.43). Its motion is along (x, y, z) = (0.00, 1.00, 0.00), with an e of 0.06 C/m² in size and a stiffness at zero field of 18.5 GPa. The static permittivity along that normal is 4.4.", "In a film that its substrate holds in the plane, the transverse coefficient e₃₁,f, which is the charge on its faces for a stretch in the plane, is up to 0.10 C/m² in size, with the film's normal along b. With that normal, e₃₁,f is +0.10 C/m² for a stretch along (x, y, z) = (0.84, 0.00, −0.54), against −0.02 for one across that. Of the +0.10, +0.01 comes from the electrons with the atoms held, and +0.09 from the atoms' shifts, to which the vibration at 368 cm⁻¹ (48% F and 47% Mg, by kinetic energy) gives +0.20. The harvesting figure e₃₁,f²/ε is up to 0.26 GPa, with the normal along b, where the film's relative permittivity is 4.4.", "In size, the largest longitudinal d is 1.4 pC/N, along b. The largest voltage coefficient g of a plate with electrodes on its faces, which is d over the free crystal's permittivity, both along its normal, is 34.7 mV m/N, along b. The largest shear coefficient of any cut is 4.2 pC/N in size, with the field along (x, y, z) = (−0.94, 0.00, 0.35), and the shear in the plane normal to the field. The hydrostatic coefficient, which is the polarisation that an equal pressure on all sides gives, is 0.1 pC/N in size. For a field along the polar axis, in whichever sense gives the larger result, the least of the three principal strain coefficients is −1.4 pC/N.", "No total e here reaches 0.1 C/m², and two programs' values can differ by 0.02 C/m², so e and the figures that follow from it are rough.", "The remaining notes are on the crystal's structure and ground state.", "The crystal's relaxation began in space group P1 with 15 atoms in the primitive cell, and ended within 0.03 Å of the higher symmetry of space group C2.", "The crystal lies 9 meV per atom above another structure of this formula, one built by analogy with a form of MnSb₂F₁₂, in space group P-1."]}, "run_times": {"this_property": ["r²SCAN+rVV10 finite-difference Γ-point phonons with their ground state (15 atoms, 60 k-points): 5.3 min on 16 vCPUs (Intel Xeon).", "r²SCAN DFPT permittivity and Born charges with their ground state (15 atoms, 60 k-points, further k-points of its own for the field's response): 9 s on 16 vCPUs (AMD EPYC).", "r²SCAN+rVV10 single point with Berry-phase polarisation, 13 runs (15 atoms, 75 k-points): 6 to 18 s each on 16 vCPUs, summing to 2.5 min.", "Together these used 2.1 vCPU-hours."]}}